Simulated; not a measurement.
{"fragment": "CHOH", "formula": "CH2O", "covered_by": "Me-amd*, 4 in the cell, or 2.5 a nm²", "abbreviations": {"Me-amd": "N,N'-dimethylacetamidinate, C4H9N2"}, "face": "Ir(111)", "about": "Part of a network of reactions for the thermal atomic layer deposition of Ir on itself. The slab was cut from the crystal at rev-vdW-DF2's lattice (a = 3.859 Å), and is 11.1 Å thick, with its lowest 67% of atoms held. In rev-vdW-DF2's tests of this slab with Cl, CO and an adatom, a finer k-mesh than the energies' moved an energy of adsorption by up to 0.02 eV (1.0%), a wider cell (where the site was the same) by 0.05 eV (2.3%), and more held layers by 0.06 eV (2.9%), where the percentages are of those energies' mean size.", "method": "Plane-wave PAW DFT in our DFT code. rev-vdW-DF2 made the structures and vibrations, from starts that learned potentials proposed, and r²SCAN+rVV10, optB88-vdW and RPBE are single points on those structures. optB88-vdW is close kin to rev-vdW-DF2, so their agreement shows little. RPBE has no dispersion, so it binds large fragments too weakly, to the slab and to each other. A star marks what is adsorbed. Energies are electronic, with no zero-point energy unless they say so. PET-MAD ran with D3 dispersion. The slab is Ir150, with its lowest 100 atoms held, in a cell of 1.61 nm² by 30 Å, with a dipole correction. Its k-mesh is 2×2 shifted for structures and 3×3 shifted for energies, which are extrapolated from a Gaussian smearing of 0.2 eV. Each energy had a search for lower electronic states. rev-vdW-DF2's also tested for a magnet, and the other methods have spin only where it found one. In a bond or a structure the slab's atoms are marked (s) and the layer's (l), and z is from the slab's highest atom under the layer alone. Atoms count as bonded within 1.22 times the sum of their covalent radii plus 0.1 Å, and hollows of different stacking aren't told apart. Wavenumbers are with the slab held still, so by the reduced mass the stretch of a bond to one of its atoms is too low, by up to about half where that atom is much the lighter. The layer is held still too, so the stretch of a heavy atom's bond to one of its light atoms can be several times too low. The layer's copies are spectators, and whatever the equation names is added to them. Every structure has that same count, which stay whole on the slab but are arranged anew, and its energy is taken against the layer alone, as its own search arranged it, which needn't be the lowest way. What is added can squeeze the spectators into the rest of a small cell, which can cost more than on a wide face at this coverage. Only a metal atom that is added, bare or in a complex, may bond to spectators, and not if one of its ligands is their like. Any other bond to one counts as another species, and so as another step. Whether such a layer would form, or last at a process's temperature, isn't tested here.", "the_layer_alone_in_rev-vdW-DF2": {"copies_by_their_bonds": {"N to 1 Ir (×2)": 4}}, "known_errors": ["Against 9 binding energies of H, O and small molecules on Ru, Rh and Ir, derived from measurements, the mean absolute error was 0.33 eV (29% of the mean size) in rev-vdW-DF2, 0.49 (43%) in r²SCAN+rVV10, 0.33 (29%) in optB88-vdW and 0.29 (25%) in RPBE. In rev-vdW-DF2, all of them were too strong. RPBE's error is mostly that of NH₃ and two alkanes, which it binds too weakly or not at all. In rev-vdW-DF2, 7 differences between them of over 0.2 eV (0.61 on average) were 25% off, and 100% had the right sign. So rev-vdW-DF2 missed our pass mark (0.2 eV and 25%, with differences under 50% off and 85% right in sign). Trends between faces are barely tested. No measured case had a halogen, a precursor or a large ligand, or was on Mo or a compound.", "That check is of clean faces. Among spectators only two values were checked, water's binding among O on Ru and CO's barrier to burning among O on Rh (with 0.44 of a layer, against the measured 0.5), and the mean absolute error was 0.18 eV (20% of the mean size) in rev-vdW-DF2, 0.33 (37%) in r²SCAN+rVV10, 0.18 (21%) in optB88-vdW and 0.27 (30%) in RPBE. These are too few for a pass.", "A lower arrangement may exist. A fragment that is no step's reactant has seldom had such a start.", "Of 161 random states and tops on covered faces, a search twice as long from another seed found one lower by over 0.1 eV for 29 (18%), by 1.12 eV at most, and only a higher one for 25. It found one for 1 of the 2 that had none.", "In 14 random cases with no spin in the narrower cells, VASP's r²SCAN+rVV10 gave the saddles' heights over their two ends within 0.008 eV of this program's on average (1.0% of their mean size), and 0.04 eV at worst."], "search": "The learned potential PET-MAD relaxed 73 starts, and then 32 changes to the lowest. Some were set aside, as it broke up (1 start). Another learned potential relaxed the lowest again. DFT relaxed 4 of the proposed structures.", "reaction": "CH4(g) + H2O(g) → CHOH* + 2 H2(g)", "its_energy_eV": {"covered": {"rev-vdW-DF2": 1.12, "r²SCAN+rVV10": 1.24, "optB88-vdW": 1.11, "RPBE": 1.81, "range": "0.70 eV, 53% of their mean size (0.13 eV without RPBE)", "signs": "agree"}, "clean": {"rev-vdW-DF2": 0.93, "r²SCAN+rVV10": 0.97, "optB88-vdW": 0.92, "RPBE": 1.55}}, "rise_from_the_clean_face_eV": {"rev-vdW-DF2": 0.19, "r²SCAN+rVV10": 0.27, "optB88-vdW": 0.19, "RPBE": 0.26, "range": "0.08 eV, 35% of their mean size (0.08 eV without RPBE)", "signs": "agree"}, "in_rev-vdW-DF2": {"bonded": "C to 2 Ir", "bonded_on_the_clean_face": "C to 1 Ir", "bonds_to_the_slab_Å": {"C1–Ir(s)": [2.09, 2.1]}, "own_bonds_Å": {"C1–H2": 1.11, "C1–O3": 1.39, "O3–H4": 0.99}, "bader_charge_e": -0.22, "bader_charges_e": {"C1": 0.3, "H2": 0.02, "O3": -1.06, "H4": 0.52}, "work_function_eV": {"the_layer_alone": 3.1, "with_it": 3.15}, "wavenumbers_cm-1": "121 139 310 328 457 537 818 1016 1159 1350 2884 3230", "to_the_nearest_spectators_Å": ["H4–H(l) 2.34", "H2–N(l) 3.03", "H4–H(l) 3.32"], "structure_Å": "C1 0.00 0.00 1.61; H2 -0.03 -0.97 2.13; O3 0.05 0.96 2.61; H4 0.13 1.83 2.15; Ir(s) -1.33 0.16 -0.02; Ir(s) 1.30 0.14 -0.03; H(l) -1.22 3.32 3.35; N(l) -2.84 -2.09 2.05; H(l) 2.21 4.41 2.21"}, "notes": ["Some of the clean face's values are from a cell of another width."], "run_times": ["a search for a fragment's layers with the learned potential PET-MAD (270 atoms): 10,262 s on 16 vCPUs (AMD EPYC).", "anneals by molecular dynamics, and relaxations with a learned potential, and not DFT (210 atoms): 48 s on one shared H100.", "relaxations with a learned potential, and not DFT, 2 runs (210 to 214 atoms): 1 to 2 s each on one shared H100.", "rev-vdW-DF2 relaxation of a slab in our DFT code, 8 runs (210 to 214 atoms): 426 to 695 s each on 16 vCPUs (AMD EPYC, Intel Xeon).", "rev-vdW-DF2 single point on a slab in our DFT code, with a search for lower electronic states, 3 runs (210 to 214 atoms): 792 to 1,086 s each on 32 vCPUs (AMD EPYC, Intel Xeon).", "a search for a fragment's poses with the learned potential PET-MAD (154 atoms): 372 s on 16 vCPUs (Intel Xeon).", "a search for a fragment's poses among spectators with the learned potential PET-MAD (214 atoms): 1,283 s on 16 vCPUs (Intel Xeon).", "r²SCAN+rVV10 single point on a slab in our DFT code, with a search for lower electronic states, 2 runs (210 to 214 atoms): 612 to 822 s each on 32 vCPUs (Intel Xeon).", "optB88-vdW single point on a slab in our DFT code, with a search for lower electronic states, 2 runs (210 to 214 atoms): 137 to 194 s each on 32 vCPUs (AMD EPYC, Intel Xeon).", "RPBE single point on a slab in our DFT code, with a search for lower electronic states, 2 runs (210 to 214 atoms): 217 to 280 s each on 32 vCPUs (Intel Xeon).", "rev-vdW-DF2 single point on a slab in our DFT code, with a search for lower electronic states (210 atoms): 254 s on 16 vCPUs (Intel Xeon).", "rev-vdW-DF2 force constants of an adsorbate by finite differences in our DFT code (214 atoms): 2,718 s on 16 vCPUs (Intel Xeon)."]}